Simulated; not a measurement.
{"series": "WF6* + Si* → WF5* + SiF* on tetragonal WSi₂(112)", "what_changes": "the layer that covers the face", "about": "These values are gathered from the members' own records, and the series may have further members that aren't given here. A pair of members is compared in the methods that have both. The methods disagree on it if two put it in opposite orders, each by more than any stated margin, and it's otherwise too close to tell if one is within that margin. Signs are counted likewise. A percentage is null where the mean size is within the margin. Agreement between methods doesn't show that they're right.", "quantities": [{"quantity": "the top above the reactants, in eV", "methods_and_checks": ["Plane-wave PAW DFT. rev-vdW-DF2 made the structures and vibrations, from starts that learned potentials proposed, and r²SCAN+rVV10, optB88-vdW and RPBE are single points on those structures. optB88-vdW is close kin to rev-vdW-DF2, so their agreement shows little. RPBE has no dispersion, so it binds large fragments too weakly, to the slab and to each other. A star marks what is adsorbed. Energies are electronic, with no zero-point energy unless they say so. PET-MAD ran with D3 dispersion. A covered cell keeps its whole layer, and no barrier to getting through that is counted. Against 15 barriers of small molecules on Ru, Rh, Ir and NiAl, derived from measurements (three are those of functionals that match molecular beams, one of them RPBE), the mean absolute error was 0.41 eV (46% of the mean size) in rev-vdW-DF2, 0.50 (55%) in r²SCAN+rVV10, 0.35 (39%) in optB88-vdW and 0.16 (18%) in RPBE. On average rev-vdW-DF2 put the 7 from the gas 0.56 eV (77%) too low, the 5 splittings on the surface 0.29 eV (31%) too low and the 3 recombinations 0.28 eV (22%) too high. In rev-vdW-DF2, 29 differences between them of over 0.2 eV (0.87 on average) were 58% off, and 86% had the right sign. So rev-vdW-DF2 missed our pass mark (0.2 eV and 25%, with differences under 50% off and 85% right in sign). RPBE met it. Trends between faces are barely tested. No measured case had a halogen, a precursor or a large ligand, or was on Mo or a silicide. That check is of clean faces. Among spectators only two values were checked, water's binding among O on Ru and CO's barrier to burning among O on Rh (with 0.44 of a layer, against the measured 0.5), and the mean absolute error was 0.18 eV (20% of the mean size) in rev-vdW-DF2, 0.33 (37%) in r²SCAN+rVV10, 0.18 (21%) in optB88-vdW and 0.27 (30%) in RPBE. These are too few for a pass."], "members": [{"member": "none", "note": "The reactants are still whole on both sides of this saddle, so it only changes how they're bound.", "rev-vdW-DF2": 1.01, "r²SCAN+rVV10": 1.36, "optB88-vdW": 1.02, "RPBE": 0.99}, {"member": "Si*, 18 in the cell, or 14.5 a nm²", "note": "Its own record lists doubts. ", "RPBE": 1.06}]}]}